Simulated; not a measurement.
{"formula": "CaGaAlSe4", "space_group": "P4/nbm", "property": "effective masses", "method": {"name": "r²SCAN+rVV10 without spin–orbit coupling or phonons, as the bare bands' conductivity masses, averaged over each edge's carriers at 300 K", "program": "The DFT code and BoltzTraP2 26.3.1", "known_error": "In our tests against HSE06 with spin–orbit coupling, r²SCAN's mean masses were 8% off for the electrons of 12 semiconductors and 13% off for the holes of nine, which were mostly too light."}, "notes": ["A carrier's mass is the harmonic mean over directions.", "The distance to the next band is the least at one k-point, among the states within 0.1 eV of the edge.", "Coordinates of k are in the reciprocal axes of the conventional cell.", "The remaining notes are on the crystal's structure and ground state.", "The gap in r²SCAN+rVV10 is typically 20 to 30% too narrow, by our tests."], "structure": {"origin_choice": 2, "cell": {"a": 7.474, "c": 6.202}, "sites": [["Ca", "2a", 0.25, 0.25, 0], ["Ga", "2c", 0.75, 0.25, 0], ["Al", "2d", 0.75, 0.25, 0.5], ["Se", "8m", 0.0757, 0.9243, 0.249]], "relaxed_in": "r²SCAN+rVV10", "starting_structure": "a calculated one, made by putting other elements into a structure from the Materials Project or the Crystallography Open Database and relaxing it with the learned potential PET-OMat"}, "values": {"electron_mass_mₑ": 0.37, "electron_masses_by_direction_mₑ": {"in the ab plane": 0.42, "along c": 0.31}, "electron_density_of_states_mass_mₑ": 0.37, "effective_density_of_conduction_states_at_300_K_per_cm3": 5.6e+18, "conduction_bottom_at": "Γ", "distance_to_the_next_conduction_band_eV": 0.7, "hole_mass_mₑ": 0.72, "hole_masses_by_direction_mₑ": {"in the ab plane": 0.58, "along c": 1.4}, "hole_density_of_states_mass_mₑ": 2.1, "effective_density_of_valence_states_at_300_K_per_cm3": 7.7e+19, "valence_top_at": "near k = (0.26, 0.26, 0)", "distance_to_the_next_valence_band_eV": 0.07}, "ground_state": {"method": "r²SCAN+rVV10", "program": "dft", "energy_above_hull_meV_per_atom": 13, "magnetic_order": "none"}, "run_times": {"this_property": ["r²SCAN+rVV10 single point with band energies, 2 runs (14 atoms, 36 k-points): 13 s (bands at 1 k-point) and 15 s (bands at 26 k-points) on 4 vCPUs (AMD EPYC).", "r²SCAN+rVV10 single point with band energies, 5 runs (14 atoms, 36 k-points): from 16 s (bands at 255 k-points) to 21 s (bands at 320 k-points) on 16 vCPUs (AMD EPYC), summing to 95 s.", "BoltzTraP2, band interpolation and Boltzmann transport (14 atoms, 6 bands, 631 irreducible k-points): 9 s on 4 vCPUs (AMD EPYC).", "Together these used 28 vCPU-minutes."]}}